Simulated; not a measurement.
{"series": "A molecule breaks one of a surface atom's bonds (the etchant: HF; the proton's relay: H₂O; the surface: Si₀.₅Ge₀.₅(100)-(2×1), with one H on each dimer atom; the site: 5; the atom's end groups at first: F; the kind of bond: one to the solid; the earlier steps' gas: HF)", "what_changes": "the number of earlier steps on that atom, and where an atom has unlike bonds the one that breaks", "about": "These values are gathered from the members' own records, and the series may have further members that aren't given here. A pair of members is compared in the methods that have both. The methods disagree on it if two put it in opposite orders, each by more than any stated margin, and it's otherwise too close to tell if one is within that margin. Signs are counted likewise. A percentage is null where the mean size is within the margin. Agreement between methods doesn't show that they're right.", "quantities": [{"quantity": "the barrier from the lowest earlier minimum on the surface to the saddle, in eV", "methods_and_checks": [{"for": ["0, (*Ge)(*Si)(*SiH)GeF, bond to *Ge (a back bond)"], "about": "Plane-wave PAW DFT on slabs in VASP 6.6.1, with no zero-point terms. A learned potential proposed the structures, r²SCAN+rVV10 converged them, and any other method is a single point on those. Where 17 saddles from the same search were set against experiments, mostly for small molecules on silicon and metals, r²SCAN+rVV10's energy from the gas was off by 0.38 eV on average (70% of their mean size), and too low in 16. Against seven measured activation energies of eliminations from silanes, halodisilanes and germanes in the gas, r²SCAN+rVV10 with zero-point terms was off by 0.18 eV on average (8%), and missed our mark on the changes between like reactions (0.28 eV off, or about 100% of their mean size). On those molecules ωB97M-V (7%) and CCSD(T) (5%) met our marks. The highest step of one atom's removal didn't predict the measured activation energies of eight whole etches of Si and SiO₂, and missed our mark. Three of those, all by halogens or their atoms, had a stage for which no path to a stable product was found, and the other five were off by 0.8 eV on average (about 80%). These checks, and any counts of repeated searches, are from calculations in our DFT code, another code. The quickest 26 of 28 steps that were searched afresh in both codes had the same sort of outcome, though in one a search found only a part of the path. Their r²SCAN+rVV10 barriers and other energies differed by a mean 0.018 eV (under 2%), and by at most 0.05 eV but for two reaction energies (0.13 and 0.28 eV), whose searches probably found different products. The other 2 weren't compared. RPBE has no dispersion term, so can put a state that dispersion binds, as it does a large adsorbed molecule, far too high. The methods' agreement is therefore also counted without it."}, {"for": ["0, (*Ge)(*Si)(*SiH)GeF, bond to *Si (a back bond)", "0, (*Ge)(*Si)(*SiH)GeF, bond to *SiH (a dimer bond)", "1, (*Ge)(*Si)GeF₂, bond to *Ge (a back bond)", "1, (*Ge)(*Si)GeF₂, bond to *Si (a back bond)", "2, (*Si)GeF₃, bond to *Si (a back bond)"], "about": "Plane-wave PAW DFT on slabs in VASP 6.6.1, with no zero-point terms. A learned potential proposed the structures, r²SCAN+rVV10 converged them, and any other method is a single point on those. Where 17 saddles from the same search were set against experiments, mostly for small molecules on silicon and metals, r²SCAN+rVV10's energy from the gas was off by 0.38 eV on average (70% of their mean size), and too low in 16. Against seven measured activation energies of eliminations from silanes, halodisilanes and germanes in the gas, r²SCAN+rVV10 with zero-point terms was off by 0.18 eV on average (8%), and missed our mark on the changes between like reactions (0.28 eV off, or about 100% of their mean size). On those molecules ωB97M-V (7%) and CCSD(T) (5%) met our marks. The highest step of one atom's removal didn't predict the measured activation energies of eight whole etches of Si and SiO₂, and missed our mark. Three of those, all by halogens or their atoms, had a stage for which no path to a stable product was found, and the other five were off by 0.8 eV on average (about 80%). These checks, and any counts of repeated searches, are from calculations in our DFT code, another code. The quickest 26 of 28 steps that were searched afresh in both codes had the same sort of outcome, though in one a search found only a part of the path. Their r²SCAN+rVV10 barriers and other energies differed by a mean 0.018 eV (under 2%), and by at most 0.05 eV but for two reaction energies (0.13 and 0.28 eV), whose searches probably found different products. The other 2 weren't compared. RPBE has no dispersion term, so can put a state that dispersion binds, as it does a large adsorbed molecule, far too high. The methods' agreement is therefore also counted without it. A value “on a cluster” is a hybrid's on the slab, corrected to the named method on a cluster that is cut from it, and so isn't independent of that hybrid's."}], "members": [{"member": "0, (*Ge)(*Si)(*SiH)GeF, bond to *Ge (a back bond)", "note": "Its own record lists a doubt.", "r²SCAN+rVV10": 1.62, "HSE06-D3(BJ)": 1.85, "rev-vdW-DF2": 1.51, "RPBE": 1.81}, {"member": "0, (*Ge)(*Si)(*SiH)GeF, bond to *Si (a back bond)", "note": "Its own record lists a doubt.", "r²SCAN+rVV10": 1.74, "HSE06-D3(BJ)": 1.96, "rev-vdW-DF2": 1.7, "RPBE": 2.03, "ωB97M-V on a cluster": 2.04}, {"member": "0, (*Ge)(*Si)(*SiH)GeF, bond to *SiH (a dimer bond)", "note": "Its own record lists a doubt.", "r²SCAN+rVV10": 1.46, "HSE06-D3(BJ)": 1.54, "rev-vdW-DF2": 1.42, "RPBE": 1.76, "ωB97M-V on a cluster": 1.64}, {"member": "1, (*Ge)(*Si)GeF₂, bond to *Ge (a back bond)", "note": "Its own record lists a doubt.", "r²SCAN+rVV10": 1.73, "HSE06-D3(BJ)": 1.9, "rev-vdW-DF2": 1.72, "RPBE": 1.91, "ωB97M-V on a cluster": 1.97}, {"member": "1, (*Ge)(*Si)GeF₂, bond to *Si (a back bond)", "note": "Its own record lists a doubt.", "r²SCAN+rVV10": 1.85, "HSE06-D3(BJ)": 2.09, "rev-vdW-DF2": 1.8, "RPBE": 2.0, "ωB97M-V on a cluster": 2.23}, {"member": "2, (*Si)GeF₃, bond to *Si (a back bond)", "note": "Its own record lists a doubt. Earlier steps left its group in a pit, and the value includes the relief of any strain there.", "r²SCAN+rVV10": 2.25, "HSE06-D3(BJ)": 2.53, "rev-vdW-DF2": 2.28, "RPBE": 2.69, "ωB97M-V on a cluster": 2.7}], "agreement": {"margin": 0.03, "all methods but RPBE and ωB97M-V on a cluster": {"on_each_member's_sign": {"agree": 6, "disagree": 0}, "on_each_pair's_order": {"agree": 14, "disagree": 0, "too_close_to_tell": 1}}, "all methods": {"on_each_member's_sign": {"agree": 6, "disagree": 0}, "on_each_pair's_order": {"agree": 13, "disagree": 0, "too_close_to_tell": 2}}, "HSE06-D3(BJ) against r²SCAN+rVV10": {"on_each_member's_sign": {"agree": 6, "disagree": 0}, "on_each_pair's_order": {"agree": 14, "disagree": 0, "too_close_to_tell": 1}, "mean_difference": 0.203, "mean_absolute_difference_as_percent_of_the_mean_size": 11.5, "mean_absolute_difference_in_changes_between_members_as_percent_of_their_mean_size": 26.2}, "rev-vdW-DF2 against r²SCAN+rVV10": {"on_each_member's_sign": {"agree": 6, "disagree": 0}, "on_each_pair's_order": {"agree": 14, "disagree": 0, "too_close_to_tell": 1}, "mean_difference": -0.0367, "mean_absolute_difference_as_percent_of_the_mean_size": 2.6, "mean_absolute_difference_in_changes_between_members_as_percent_of_their_mean_size": 17.6}, "RPBE against r²SCAN+rVV10": {"on_each_member's_sign": {"agree": 6, "disagree": 0}, "on_each_pair's_order": {"agree": 13, "disagree": 0, "too_close_to_tell": 2}, "mean_difference": 0.258, "mean_absolute_difference_as_percent_of_the_mean_size": 14.6, "mean_absolute_difference_in_changes_between_members_as_percent_of_their_mean_size": 41.1}, "ωB97M-V on a cluster against r²SCAN+rVV10": {"on_each_member's_sign": {"agree": 5, "disagree": 0}, "on_each_pair's_order": {"agree": 9, "disagree": 0, "too_close_to_tell": 1}, "mean_difference": 0.31, "mean_absolute_difference_as_percent_of_the_mean_size": 17.2, "mean_absolute_difference_in_changes_between_members_as_percent_of_their_mean_size": 40.0}}}, {"quantity": "the largest rise on the whole way from the reactants to the products, any desorption included, in eV", "methods_and_checks": [{"for": ["0, (*Ge)(*Si)(*SiH)GeF, bond to *Ge (a back bond)"], "about": "Plane-wave PAW DFT on slabs in VASP 6.6.1, with no zero-point terms. A learned potential proposed the structures, r²SCAN+rVV10 converged them, and any other method is a single point on those. Where 17 saddles from the same search were set against experiments, mostly for small molecules on silicon and metals, r²SCAN+rVV10's energy from the gas was off by 0.38 eV on average (70% of their mean size), and too low in 16. Against seven measured activation energies of eliminations from silanes, halodisilanes and germanes in the gas, r²SCAN+rVV10 with zero-point terms was off by 0.18 eV on average (8%), and missed our mark on the changes between like reactions (0.28 eV off, or about 100% of their mean size). On those molecules ωB97M-V (7%) and CCSD(T) (5%) met our marks. The highest step of one atom's removal didn't predict the measured activation energies of eight whole etches of Si and SiO₂, and missed our mark. Three of those, all by halogens or their atoms, had a stage for which no path to a stable product was found, and the other five were off by 0.8 eV on average (about 80%). These checks, and any counts of repeated searches, are from calculations in our DFT code, another code. The quickest 26 of 28 steps that were searched afresh in both codes had the same sort of outcome, though in one a search found only a part of the path. Their r²SCAN+rVV10 barriers and other energies differed by a mean 0.018 eV (under 2%), and by at most 0.05 eV but for two reaction energies (0.13 and 0.28 eV), whose searches probably found different products. The other 2 weren't compared. RPBE has no dispersion term, so can put a state that dispersion binds, as it does a large adsorbed molecule, far too high. The methods' agreement is therefore also counted without it."}, {"for": ["0, (*Ge)(*Si)(*SiH)GeF, bond to *Si (a back bond)", "0, (*Ge)(*Si)(*SiH)GeF, bond to *SiH (a dimer bond)", "1, (*Ge)(*Si)GeF₂, bond to *Ge (a back bond)", "1, (*Ge)(*Si)GeF₂, bond to *Si (a back bond)", "2, (*Si)GeF₃, bond to *Si (a back bond)"], "about": "Plane-wave PAW DFT on slabs in VASP 6.6.1, with no zero-point terms. A learned potential proposed the structures, r²SCAN+rVV10 converged them, and any other method is a single point on those. Where 17 saddles from the same search were set against experiments, mostly for small molecules on silicon and metals, r²SCAN+rVV10's energy from the gas was off by 0.38 eV on average (70% of their mean size), and too low in 16. Against seven measured activation energies of eliminations from silanes, halodisilanes and germanes in the gas, r²SCAN+rVV10 with zero-point terms was off by 0.18 eV on average (8%), and missed our mark on the changes between like reactions (0.28 eV off, or about 100% of their mean size). On those molecules ωB97M-V (7%) and CCSD(T) (5%) met our marks. The highest step of one atom's removal didn't predict the measured activation energies of eight whole etches of Si and SiO₂, and missed our mark. Three of those, all by halogens or their atoms, had a stage for which no path to a stable product was found, and the other five were off by 0.8 eV on average (about 80%). These checks, and any counts of repeated searches, are from calculations in our DFT code, another code. The quickest 26 of 28 steps that were searched afresh in both codes had the same sort of outcome, though in one a search found only a part of the path. Their r²SCAN+rVV10 barriers and other energies differed by a mean 0.018 eV (under 2%), and by at most 0.05 eV but for two reaction energies (0.13 and 0.28 eV), whose searches probably found different products. The other 2 weren't compared. RPBE has no dispersion term, so can put a state that dispersion binds, as it does a large adsorbed molecule, far too high. The methods' agreement is therefore also counted without it. A value “on a cluster” is a hybrid's on the slab, corrected to the named method on a cluster that is cut from it, and so isn't independent of that hybrid's."}], "members": [{"member": "0, (*Ge)(*Si)(*SiH)GeF, bond to *Ge (a back bond)", "note": "Its own record lists a doubt.", "r²SCAN+rVV10": 1.62, "HSE06-D3(BJ)": 1.85, "rev-vdW-DF2": 1.51, "RPBE": 1.81}, {"member": "0, (*Ge)(*Si)(*SiH)GeF, bond to *Si (a back bond)", "note": "Its own record lists a doubt.", "r²SCAN+rVV10": 1.74, "HSE06-D3(BJ)": 1.96, "rev-vdW-DF2": 1.7, "RPBE": 2.03, "ωB97M-V on a cluster": 2.04}, {"member": "0, (*Ge)(*Si)(*SiH)GeF, bond to *SiH (a dimer bond)", "note": "Its own record lists a doubt.", "r²SCAN+rVV10": 1.46, "HSE06-D3(BJ)": 1.54, "rev-vdW-DF2": 1.42, "RPBE": 1.76, "ωB97M-V on a cluster": 1.64}, {"member": "1, (*Ge)(*Si)GeF₂, bond to *Ge (a back bond)", "note": "Its own record lists a doubt.", "r²SCAN+rVV10": 1.73, "HSE06-D3(BJ)": 1.9, "rev-vdW-DF2": 1.72, "RPBE": 1.91, "ωB97M-V on a cluster": 1.97}, {"member": "1, (*Ge)(*Si)GeF₂, bond to *Si (a back bond)", "note": "Its own record lists a doubt.", "r²SCAN+rVV10": 1.85, "HSE06-D3(BJ)": 2.09, "rev-vdW-DF2": 1.8, "RPBE": 2.0, "ωB97M-V on a cluster": 2.23}, {"member": "2, (*Si)GeF₃, bond to *Si (a back bond)", "note": "Its own record lists a doubt. Earlier steps left its group in a pit, and the value includes the relief of any strain there.", "r²SCAN+rVV10": 2.25, "HSE06-D3(BJ)": 2.53, "rev-vdW-DF2": 2.28, "RPBE": 2.69, "ωB97M-V on a cluster": 2.7}], "agreement": {"margin": 0.03, "all methods but RPBE and ωB97M-V on a cluster": {"on_each_member's_sign": {"agree": 6, "disagree": 0}, "on_each_pair's_order": {"agree": 14, "disagree": 0, "too_close_to_tell": 1}}, "all methods": {"on_each_member's_sign": {"agree": 6, "disagree": 0}, "on_each_pair's_order": {"agree": 13, "disagree": 0, "too_close_to_tell": 2}}, "HSE06-D3(BJ) against r²SCAN+rVV10": {"on_each_member's_sign": {"agree": 6, "disagree": 0}, "on_each_pair's_order": {"agree": 14, "disagree": 0, "too_close_to_tell": 1}, "mean_difference": 0.203, "mean_absolute_difference_as_percent_of_the_mean_size": 11.5, "mean_absolute_difference_in_changes_between_members_as_percent_of_their_mean_size": 26.2}, "rev-vdW-DF2 against r²SCAN+rVV10": {"on_each_member's_sign": {"agree": 6, "disagree": 0}, "on_each_pair's_order": {"agree": 14, "disagree": 0, "too_close_to_tell": 1}, "mean_difference": -0.0367, "mean_absolute_difference_as_percent_of_the_mean_size": 2.6, "mean_absolute_difference_in_changes_between_members_as_percent_of_their_mean_size": 17.6}, "RPBE against r²SCAN+rVV10": {"on_each_member's_sign": {"agree": 6, "disagree": 0}, "on_each_pair's_order": {"agree": 13, "disagree": 0, "too_close_to_tell": 2}, "mean_difference": 0.258, "mean_absolute_difference_as_percent_of_the_mean_size": 14.6, "mean_absolute_difference_in_changes_between_members_as_percent_of_their_mean_size": 41.1}, "ωB97M-V on a cluster against r²SCAN+rVV10": {"on_each_member's_sign": {"agree": 5, "disagree": 0}, "on_each_pair's_order": {"agree": 9, "disagree": 0, "too_close_to_tell": 1}, "mean_difference": 0.31, "mean_absolute_difference_as_percent_of_the_mean_size": 17.2, "mean_absolute_difference_in_changes_between_members_as_percent_of_their_mean_size": 40.0}}}, {"quantity": "the saddle's energy from the gas, in eV", "methods_and_checks": [{"for": ["0, (*Ge)(*Si)(*SiH)GeF, bond to *Ge (a back bond)"], "about": "Plane-wave PAW DFT on slabs in VASP 6.6.1, with no zero-point terms. A learned potential proposed the structures, r²SCAN+rVV10 converged them, and any other method is a single point on those. Where 17 saddles from the same search were set against experiments, mostly for small molecules on silicon and metals, r²SCAN+rVV10's energy from the gas was off by 0.38 eV on average (70% of their mean size), and too low in 16. Against seven measured activation energies of eliminations from silanes, halodisilanes and germanes in the gas, r²SCAN+rVV10 with zero-point terms was off by 0.18 eV on average (8%), and missed our mark on the changes between like reactions (0.28 eV off, or about 100% of their mean size). On those molecules ωB97M-V (7%) and CCSD(T) (5%) met our marks. The highest step of one atom's removal didn't predict the measured activation energies of eight whole etches of Si and SiO₂, and missed our mark. Three of those, all by halogens or their atoms, had a stage for which no path to a stable product was found, and the other five were off by 0.8 eV on average (about 80%). These checks, and any counts of repeated searches, are from calculations in our DFT code, another code. The quickest 26 of 28 steps that were searched afresh in both codes had the same sort of outcome, though in one a search found only a part of the path. Their r²SCAN+rVV10 barriers and other energies differed by a mean 0.018 eV (under 2%), and by at most 0.05 eV but for two reaction energies (0.13 and 0.28 eV), whose searches probably found different products. The other 2 weren't compared. RPBE has no dispersion term, so can put a state that dispersion binds, as it does a large adsorbed molecule, far too high. The methods' agreement is therefore also counted without it."}, {"for": ["0, (*Ge)(*Si)(*SiH)GeF, bond to *Si (a back bond)", "0, (*Ge)(*Si)(*SiH)GeF, bond to *SiH (a dimer bond)", "1, (*Ge)(*Si)GeF₂, bond to *Ge (a back bond)", "1, (*Ge)(*Si)GeF₂, bond to *Si (a back bond)", "2, (*Si)GeF₃, bond to *Si (a back bond)"], "about": "Plane-wave PAW DFT on slabs in VASP 6.6.1, with no zero-point terms. A learned potential proposed the structures, r²SCAN+rVV10 converged them, and any other method is a single point on those. Where 17 saddles from the same search were set against experiments, mostly for small molecules on silicon and metals, r²SCAN+rVV10's energy from the gas was off by 0.38 eV on average (70% of their mean size), and too low in 16. Against seven measured activation energies of eliminations from silanes, halodisilanes and germanes in the gas, r²SCAN+rVV10 with zero-point terms was off by 0.18 eV on average (8%), and missed our mark on the changes between like reactions (0.28 eV off, or about 100% of their mean size). On those molecules ωB97M-V (7%) and CCSD(T) (5%) met our marks. The highest step of one atom's removal didn't predict the measured activation energies of eight whole etches of Si and SiO₂, and missed our mark. Three of those, all by halogens or their atoms, had a stage for which no path to a stable product was found, and the other five were off by 0.8 eV on average (about 80%). These checks, and any counts of repeated searches, are from calculations in our DFT code, another code. The quickest 26 of 28 steps that were searched afresh in both codes had the same sort of outcome, though in one a search found only a part of the path. Their r²SCAN+rVV10 barriers and other energies differed by a mean 0.018 eV (under 2%), and by at most 0.05 eV but for two reaction energies (0.13 and 0.28 eV), whose searches probably found different products. The other 2 weren't compared. RPBE has no dispersion term, so can put a state that dispersion binds, as it does a large adsorbed molecule, far too high. The methods' agreement is therefore also counted without it. A value “on a cluster” is a hybrid's on the slab, corrected to the named method on a cluster that is cut from it, and so isn't independent of that hybrid's."}], "members": [{"member": "0, (*Ge)(*Si)(*SiH)GeF, bond to *Ge (a back bond)", "note": "Its own record lists a doubt.", "r²SCAN+rVV10": 0.54, "HSE06-D3(BJ)": 0.88, "rev-vdW-DF2": 0.5, "RPBE": 1.37}, {"member": "0, (*Ge)(*Si)(*SiH)GeF, bond to *Si (a back bond)", "note": "Its own record lists a doubt.", "r²SCAN+rVV10": 0.66, "HSE06-D3(BJ)": 0.99, "rev-vdW-DF2": 0.68, "RPBE": 1.57, "ωB97M-V on a cluster": 1.09}, {"member": "0, (*Ge)(*Si)(*SiH)GeF, bond to *SiH (a dimer bond)", "note": "Its own record lists a doubt.", "r²SCAN+rVV10": 0.44, "HSE06-D3(BJ)": 0.65, "rev-vdW-DF2": 0.48, "RPBE": 1.33, "ωB97M-V on a cluster": 0.75}, {"member": "1, (*Ge)(*Si)GeF₂, bond to *Ge (a back bond)", "note": "Its own record lists a doubt.", "r²SCAN+rVV10": 0.7, "HSE06-D3(BJ)": 1.03, "rev-vdW-DF2": 0.79, "RPBE": 1.59, "ωB97M-V on a cluster": 1.08}, {"member": "1, (*Ge)(*Si)GeF₂, bond to *Si (a back bond)", "note": "Its own record lists a doubt.", "r²SCAN+rVV10": 0.79, "HSE06-D3(BJ)": 1.18, "rev-vdW-DF2": 0.84, "RPBE": 1.7, "ωB97M-V on a cluster": 1.31}, {"member": "2, (*Si)GeF₃, bond to *Si (a back bond)", "note": "Its own record lists a doubt. Earlier steps left its group in a pit, and the value includes the relief of any strain there.", "r²SCAN+rVV10": 1.19, "HSE06-D3(BJ)": 1.61, "rev-vdW-DF2": 1.31, "RPBE": 2.33, "ωB97M-V on a cluster": 1.82}], "agreement": {"margin": 0.03, "all methods but RPBE and ωB97M-V on a cluster": {"on_each_member's_sign": {"agree": 6, "disagree": 0}, "on_each_pair's_order": {"agree": 14, "disagree": 0, "too_close_to_tell": 1}}, "all methods": {"on_each_member's_sign": {"agree": 6, "disagree": 0}, "on_each_pair's_order": {"agree": 13, "disagree": 0, "too_close_to_tell": 2}}, "HSE06-D3(BJ) against r²SCAN+rVV10": {"on_each_member's_sign": {"agree": 6, "disagree": 0}, "on_each_pair's_order": {"agree": 15, "disagree": 0}, "mean_difference": 0.337, "mean_absolute_difference_as_percent_of_the_mean_size": 46.8, "mean_absolute_difference_in_changes_between_members_as_percent_of_their_mean_size": 27.3}, "rev-vdW-DF2 against r²SCAN+rVV10": {"on_each_member's_sign": {"agree": 6, "disagree": 0}, "on_each_pair's_order": {"agree": 14, "disagree": 0, "too_close_to_tell": 1}, "mean_difference": 0.0467, "mean_absolute_difference_as_percent_of_the_mean_size": 8.3, "mean_absolute_difference_in_changes_between_members_as_percent_of_their_mean_size": 22.5}, "RPBE against r²SCAN+rVV10": {"on_each_member's_sign": {"agree": 6, "disagree": 0}, "on_each_pair's_order": {"agree": 14, "disagree": 0, "too_close_to_tell": 1}, "mean_difference": 0.928, "mean_absolute_difference_as_percent_of_the_mean_size": 128.9, "mean_absolute_difference_in_changes_between_members_as_percent_of_their_mean_size": 35.9}, "ωB97M-V on a cluster against r²SCAN+rVV10": {"on_each_member's_sign": {"agree": 5, "disagree": 0}, "on_each_pair's_order": {"agree": 9, "disagree": 0, "too_close_to_tell": 1}, "mean_difference": 0.454, "mean_absolute_difference_as_percent_of_the_mean_size": 60.1, "mean_absolute_difference_in_changes_between_members_as_percent_of_their_mean_size": 47.9}}}, {"quantity": "the adsorption energy, in eV", "methods_and_checks": [{"for": ["0, (*Ge)(*Si)(*SiH)GeF, bond to *Ge (a back bond)"], "about": "Plane-wave PAW DFT on slabs in VASP 6.6.1, with no zero-point terms. A learned potential proposed the structures, r²SCAN+rVV10 converged them, and any other method is a single point on those. Where 17 saddles from the same search were set against experiments, mostly for small molecules on silicon and metals, r²SCAN+rVV10's energy from the gas was off by 0.38 eV on average (70% of their mean size), and too low in 16. Against seven measured activation energies of eliminations from silanes, halodisilanes and germanes in the gas, r²SCAN+rVV10 with zero-point terms was off by 0.18 eV on average (8%), and missed our mark on the changes between like reactions (0.28 eV off, or about 100% of their mean size). On those molecules ωB97M-V (7%) and CCSD(T) (5%) met our marks. The highest step of one atom's removal didn't predict the measured activation energies of eight whole etches of Si and SiO₂, and missed our mark. Three of those, all by halogens or their atoms, had a stage for which no path to a stable product was found, and the other five were off by 0.8 eV on average (about 80%). These checks, and any counts of repeated searches, are from calculations in our DFT code, another code. The quickest 26 of 28 steps that were searched afresh in both codes had the same sort of outcome, though in one a search found only a part of the path. Their r²SCAN+rVV10 barriers and other energies differed by a mean 0.018 eV (under 2%), and by at most 0.05 eV but for two reaction energies (0.13 and 0.28 eV), whose searches probably found different products. The other 2 weren't compared. RPBE has no dispersion term, so can put a state that dispersion binds, as it does a large adsorbed molecule, far too high. The methods' agreement is therefore also counted without it."}, {"for": ["0, (*Ge)(*Si)(*SiH)GeF, bond to *Si (a back bond)", "0, (*Ge)(*Si)(*SiH)GeF, bond to *SiH (a dimer bond)", "1, (*Ge)(*Si)GeF₂, bond to *Ge (a back bond)", "1, (*Ge)(*Si)GeF₂, bond to *Si (a back bond)", "2, (*Si)GeF₃, bond to *Si (a back bond)"], "about": "Plane-wave PAW DFT on slabs in VASP 6.6.1, with no zero-point terms. A learned potential proposed the structures, r²SCAN+rVV10 converged them, and any other method is a single point on those. Where 17 saddles from the same search were set against experiments, mostly for small molecules on silicon and metals, r²SCAN+rVV10's energy from the gas was off by 0.38 eV on average (70% of their mean size), and too low in 16. Against seven measured activation energies of eliminations from silanes, halodisilanes and germanes in the gas, r²SCAN+rVV10 with zero-point terms was off by 0.18 eV on average (8%), and missed our mark on the changes between like reactions (0.28 eV off, or about 100% of their mean size). On those molecules ωB97M-V (7%) and CCSD(T) (5%) met our marks. The highest step of one atom's removal didn't predict the measured activation energies of eight whole etches of Si and SiO₂, and missed our mark. Three of those, all by halogens or their atoms, had a stage for which no path to a stable product was found, and the other five were off by 0.8 eV on average (about 80%). These checks, and any counts of repeated searches, are from calculations in our DFT code, another code. The quickest 26 of 28 steps that were searched afresh in both codes had the same sort of outcome, though in one a search found only a part of the path. Their r²SCAN+rVV10 barriers and other energies differed by a mean 0.018 eV (under 2%), and by at most 0.05 eV but for two reaction energies (0.13 and 0.28 eV), whose searches probably found different products. The other 2 weren't compared. RPBE has no dispersion term, so can put a state that dispersion binds, as it does a large adsorbed molecule, far too high. The methods' agreement is therefore also counted without it. A value “on a cluster” is a hybrid's on the slab, corrected to the named method on a cluster that is cut from it, and so isn't independent of that hybrid's."}], "members": [{"member": "0, (*Ge)(*Si)(*SiH)GeF, bond to *Ge (a back bond)", "note": "Its own record lists a doubt.", "r²SCAN+rVV10": -1.08, "HSE06-D3(BJ)": -0.96, "rev-vdW-DF2": -1.0, "RPBE": -0.44}, {"member": "0, (*Ge)(*Si)(*SiH)GeF, bond to *Si (a back bond)", "note": "Its own record lists a doubt.", "r²SCAN+rVV10": -1.08, "HSE06-D3(BJ)": -0.97, "rev-vdW-DF2": -1.02, "RPBE": -0.46, "ωB97M-V on a cluster": -0.95}, {"member": "0, (*Ge)(*Si)(*SiH)GeF, bond to *SiH (a dimer bond)", "note": "Its own record lists a doubt.", "r²SCAN+rVV10": -1.02, "HSE06-D3(BJ)": -0.89, "rev-vdW-DF2": -0.94, "RPBE": -0.43, "ωB97M-V on a cluster": -0.89}, {"member": "1, (*Ge)(*Si)GeF₂, bond to *Ge (a back bond)", "note": "Its own record lists a doubt.", "r²SCAN+rVV10": -1.03, "HSE06-D3(BJ)": -0.87, "rev-vdW-DF2": -0.93, "RPBE": -0.33, "ωB97M-V on a cluster": -0.89}, {"member": "1, (*Ge)(*Si)GeF₂, bond to *Si (a back bond)", "note": "Its own record lists a doubt.", "r²SCAN+rVV10": -1.07, "HSE06-D3(BJ)": -0.91, "rev-vdW-DF2": -0.96, "RPBE": -0.3, "ωB97M-V on a cluster": -0.91}, {"member": "2, (*Si)GeF₃, bond to *Si (a back bond)", "note": "Its own record lists a doubt. Earlier steps left its group in a pit, and the value includes the relief of any strain there.", "r²SCAN+rVV10": -1.06, "HSE06-D3(BJ)": -0.92, "rev-vdW-DF2": -0.97, "RPBE": -0.36, "ωB97M-V on a cluster": -0.88}], "agreement": {"margin": 0.03, "all methods but RPBE and ωB97M-V on a cluster": {"on_each_member's_sign": {"agree": 6, "disagree": 0}, "on_each_pair's_order": {"agree": 4, "disagree": 0, "too_close_to_tell": 11}}, "all methods": {"on_each_member's_sign": {"agree": 6, "disagree": 0}, "on_each_pair's_order": {"agree": 2, "disagree": 2, "too_close_to_tell": 11}}, "HSE06-D3(BJ) against r²SCAN+rVV10": {"on_each_member's_sign": {"agree": 6, "disagree": 0}, "on_each_pair's_order": {"agree": 5, "disagree": 0, "too_close_to_tell": 10}, "mean_difference": 0.137, "mean_absolute_difference_as_percent_of_the_mean_size": 12.9, "mean_absolute_difference_in_changes_between_members_as_percent_of_their_mean_size": 82.6}, "rev-vdW-DF2 against r²SCAN+rVV10": {"on_each_member's_sign": {"agree": 6, "disagree": 0}, "on_each_pair's_order": {"agree": 4, "disagree": 0, "too_close_to_tell": 11}, "mean_difference": 0.0867, "mean_absolute_difference_as_percent_of_the_mean_size": 8.2, "mean_absolute_difference_in_changes_between_members_as_percent_of_their_mean_size": 69.6}, "RPBE against r²SCAN+rVV10": {"on_each_member's_sign": {"agree": 6, "disagree": 0}, "on_each_pair's_order": {"agree": 2, "disagree": 2, "too_close_to_tell": 11}, "mean_difference": 0.67, "mean_absolute_difference_as_percent_of_the_mean_size": 63.4, "mean_absolute_difference_in_changes_between_members_as_percent_of_their_mean_size": 260.9}, "ωB97M-V on a cluster against r²SCAN+rVV10": {"on_each_member's_sign": {"agree": 5, "disagree": 0}, "on_each_pair's_order": {"agree": 2, "disagree": 0, "too_close_to_tell": 8}, "mean_difference": 0.148, "mean_absolute_difference_as_percent_of_the_mean_size": 14.1, "mean_absolute_difference_in_changes_between_members_as_percent_of_their_mean_size": 81.2}}}, {"quantity": "the reaction energy, in eV", "methods_and_checks": [{"for": ["0, (*Ge)(*Si)(*SiH)GeF, bond to *Ge (a back bond)"], "about": "Plane-wave PAW DFT on slabs in VASP 6.6.1, with no zero-point terms. A learned potential proposed the structures, r²SCAN+rVV10 converged them, and any other method is a single point on those. Where 17 saddles from the same search were set against experiments, mostly for small molecules on silicon and metals, r²SCAN+rVV10's energy from the gas was off by 0.38 eV on average (70% of their mean size), and too low in 16. Against seven measured activation energies of eliminations from silanes, halodisilanes and germanes in the gas, r²SCAN+rVV10 with zero-point terms was off by 0.18 eV on average (8%), and missed our mark on the changes between like reactions (0.28 eV off, or about 100% of their mean size). On those molecules ωB97M-V (7%) and CCSD(T) (5%) met our marks. The highest step of one atom's removal didn't predict the measured activation energies of eight whole etches of Si and SiO₂, and missed our mark. Three of those, all by halogens or their atoms, had a stage for which no path to a stable product was found, and the other five were off by 0.8 eV on average (about 80%). These checks, and any counts of repeated searches, are from calculations in our DFT code, another code. The quickest 26 of 28 steps that were searched afresh in both codes had the same sort of outcome, though in one a search found only a part of the path. Their r²SCAN+rVV10 barriers and other energies differed by a mean 0.018 eV (under 2%), and by at most 0.05 eV but for two reaction energies (0.13 and 0.28 eV), whose searches probably found different products. The other 2 weren't compared. RPBE has no dispersion term, so can put a state that dispersion binds, as it does a large adsorbed molecule, far too high. The methods' agreement is therefore also counted without it."}, {"for": ["0, (*Ge)(*Si)(*SiH)GeF, bond to *Si (a back bond)", "0, (*Ge)(*Si)(*SiH)GeF, bond to *SiH (a dimer bond)", "1, (*Ge)(*Si)GeF₂, bond to *Ge (a back bond)", "1, (*Ge)(*Si)GeF₂, bond to *Si (a back bond)", "2, (*Si)GeF₃, bond to *Si (a back bond)"], "about": "Plane-wave PAW DFT on slabs in VASP 6.6.1, with no zero-point terms. A learned potential proposed the structures, r²SCAN+rVV10 converged them, and any other method is a single point on those. Where 17 saddles from the same search were set against experiments, mostly for small molecules on silicon and metals, r²SCAN+rVV10's energy from the gas was off by 0.38 eV on average (70% of their mean size), and too low in 16. Against seven measured activation energies of eliminations from silanes, halodisilanes and germanes in the gas, r²SCAN+rVV10 with zero-point terms was off by 0.18 eV on average (8%), and missed our mark on the changes between like reactions (0.28 eV off, or about 100% of their mean size). On those molecules ωB97M-V (7%) and CCSD(T) (5%) met our marks. The highest step of one atom's removal didn't predict the measured activation energies of eight whole etches of Si and SiO₂, and missed our mark. Three of those, all by halogens or their atoms, had a stage for which no path to a stable product was found, and the other five were off by 0.8 eV on average (about 80%). These checks, and any counts of repeated searches, are from calculations in our DFT code, another code. The quickest 26 of 28 steps that were searched afresh in both codes had the same sort of outcome, though in one a search found only a part of the path. Their r²SCAN+rVV10 barriers and other energies differed by a mean 0.018 eV (under 2%), and by at most 0.05 eV but for two reaction energies (0.13 and 0.28 eV), whose searches probably found different products. The other 2 weren't compared. RPBE has no dispersion term, so can put a state that dispersion binds, as it does a large adsorbed molecule, far too high. The methods' agreement is therefore also counted without it. A value “on a cluster” is a hybrid's on the slab, corrected to the named method on a cluster that is cut from it, and so isn't independent of that hybrid's."}], "members": [{"member": "0, (*Ge)(*Si)(*SiH)GeF, bond to *Ge (a back bond)", "note": "Its own record lists a doubt.", "r²SCAN+rVV10": 0.1, "HSE06-D3(BJ)": 0.31, "rev-vdW-DF2": 0.19, "RPBE": 0.56}, {"member": "0, (*Ge)(*Si)(*SiH)GeF, bond to *Si (a back bond)", "note": "Its own record lists a doubt.", "r²SCAN+rVV10": -0.15, "HSE06-D3(BJ)": 0.07, "rev-vdW-DF2": -0.09, "RPBE": 0.26, "ωB97M-V on a cluster": -0.08}, {"member": "0, (*Ge)(*Si)(*SiH)GeF, bond to *SiH (a dimer bond)", "note": "Its own record lists a doubt.", "r²SCAN+rVV10": -0.8, "HSE06-D3(BJ)": -0.6, "rev-vdW-DF2": -0.69, "RPBE": -0.28, "ωB97M-V on a cluster": -0.77}, {"member": "1, (*Ge)(*Si)GeF₂, bond to *Ge (a back bond)", "note": "Its own record lists a doubt.", "r²SCAN+rVV10": -0.07, "HSE06-D3(BJ)": 0.13, "rev-vdW-DF2": 0.07, "RPBE": 0.39, "ωB97M-V on a cluster": -0.02}, {"member": "1, (*Ge)(*Si)GeF₂, bond to *Si (a back bond)", "note": "Its own record lists a doubt.", "r²SCAN+rVV10": -0.3, "HSE06-D3(BJ)": -0.1, "rev-vdW-DF2": -0.22, "RPBE": 0.08, "ωB97M-V on a cluster": -0.27}, {"member": "2, (*Si)GeF₃, bond to *Si (a back bond)", "note": "Its own record lists a doubt. Earlier steps left its group in a pit, and the value includes the relief of any strain there.", "r²SCAN+rVV10": 0.25, "HSE06-D3(BJ)": 0.32, "rev-vdW-DF2": 0.33, "RPBE": -0.34, "ωB97M-V on a cluster": 0.22}], "agreement": {"margin": 0.03, "all methods but RPBE and ωB97M-V on a cluster": {"on_each_member's_sign": {"agree": 4, "disagree": 2}, "on_each_pair's_order": {"agree": 14, "disagree": 0, "too_close_to_tell": 1}}, "all methods": {"on_each_member's_sign": {"agree": 2, "disagree": 4}, "on_each_pair's_order": {"agree": 10, "disagree": 5}}, "HSE06-D3(BJ) against r²SCAN+rVV10": {"on_each_member's_sign": {"agree": 4, "disagree": 2}, "on_each_pair's_order": {"agree": 14, "disagree": 0, "too_close_to_tell": 1}, "mean_difference": 0.183, "mean_absolute_difference_as_percent_of_the_mean_size": 65.9, "mean_absolute_difference_in_changes_between_members_as_percent_of_their_mean_size": 11.9}, "rev-vdW-DF2 against r²SCAN+rVV10": {"on_each_member's_sign": {"agree": 5, "disagree": 1}, "on_each_pair's_order": {"agree": 15, "disagree": 0}, "mean_difference": 0.0933, "mean_absolute_difference_as_percent_of_the_mean_size": 33.5, "mean_absolute_difference_in_changes_between_members_as_percent_of_their_mean_size": 7.7}, "RPBE against r²SCAN+rVV10": {"on_each_member's_sign": {"agree": 2, "disagree": 4}, "on_each_pair's_order": {"agree": 10, "disagree": 5}, "mean_difference": 0.273, "mean_absolute_difference_as_percent_of_the_mean_size": 168.9, "mean_absolute_difference_in_changes_between_members_as_percent_of_their_mean_size": 89.4}, "ωB97M-V on a cluster against r²SCAN+rVV10": {"on_each_member's_sign": {"agree": 4, "disagree": 0, "too_close_to_tell": 1}, "on_each_pair's_order": {"agree": 10, "disagree": 0}, "mean_difference": 0.03, "mean_absolute_difference_as_percent_of_the_mean_size": 13.4, "mean_absolute_difference_in_changes_between_members_as_percent_of_their_mean_size": 9.4}}}]}